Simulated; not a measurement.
{"formula": "MgGa2TiO6", "space_group": "R3", "property": "Seebeck coefficient against doping and temperature", "of": {"carriers": "holes"}, "method": {"name": "Boltzmann equation at a constant relaxation time, on HSE06's bands with spin–orbit coupling, as our own script fitted them to its levels and r²SCAN's", "program": "The DFT code and BoltzTraP2 26.3.1", "known_error": "In our only tests with gaps over 1 eV in r²SCAN, on three oxides and TiCoSb, whose gaps reach 2.2 eV, it fell short of all 14 measured coefficients, typically by a third."}, "notes": ["BoltzTraP2 interpolated the bands from 300 k-points that symmetry leaves distinct, and misses further points near the edges by about 2 meV.", "Each mass is that of one parabolic band with as many holes and the same conductivity or Seebeck coefficient.", "The values without an axis are for grains of all orientations side by side.", "While one sign of carrier conducts, the coefficient depends on how the relaxation time changes with energy, and not on its length. The second set of values has scattering in proportion to the density of states, which in doped crystals missed measurements by more, nearly always falling short, and sometimes had the wrong sign.", "Doping only moves the Fermi level in the static crystal's bands, which is crude at 10²¹ per cm³. Phonon drag and polarons are left out, and whether the crystal can be so doped or so heated isn't calculated.", "The remaining notes are on the crystal's structure and ground state.", "In a wide-gap oxide of Ti, V, Nb, Ta, Mo or W, the gap in r²SCAN is typically 0 to 15% below the measured edge of absorption, by our tests."], "caution": "Some of these results are doubtful; see the notes after them.", "structure": {"cell": {"a": 5.025, "c": 13.615}, "sites": [["Mg", "3a", 0, 0, 0], ["Ga", "3a", 0, 0, 0.2144], ["Ga", "3a", 0, 0, 0.7078], ["Ti", "3a", 0, 0, 0.5004], ["O", "9b", 0.002, 0.315, 0.1079], ["O", "9b", 0.0445, 0.6803, 0.2713]], "relaxed_in": "r²SCAN", "starting_structure": "a calculated one from the Alexandria database"}, "values": {"net_doping_per_cm3": [1e+18, 1e+19, 1e+20, 1e+21], "seebeck_coefficient_microvolt_per_K": {"300 K": [710, 512, 323, 173], "600 K": [840, 642, 444, 254], "900 K": [884, 686, 488, 291]}, "seebeck_coefficient_with_scattering_by_density_of_states_microvolt_per_K": {"300 K": [574, 376, 191, 74], "600 K": [726, 528, 333, 161], "900 K": [805, 607, 410, 222]}, "seebeck_coefficient_by_axis_microvolt_per_K": {"a": {"300 K": [705, 508, 319, 169], "600 K": [836, 638, 440, 251], "900 K": [878, 680, 482, 285]}, "c": {"300 K": [730, 532, 343, 189], "600 K": [855, 657, 460, 268], "900 K": [904, 705, 507, 311]}}, "conductivity_over_relaxation_time_1e18_per_ohm_m_s": {"300 K": [0.0083, 0.082, 0.8, 7.0], "600 K": [0.0064, 0.064, 0.64, 6.1], "900 K": [0.0053, 0.053, 0.53, 5.1]}, "conductivity_over_relaxation_time_by_axis_1e18_per_ohm_m_s": {"a": {"300 K": [0.01, 0.1, 0.97, 8.3], "600 K": [0.0076, 0.076, 0.75, 7.2], "900 K": [0.0061, 0.061, 0.61, 5.9]}, "c": {"300 K": [0.0046, 0.045, 0.45, 4.3], "600 K": [0.0041, 0.041, 0.41, 4.0], "900 K": [0.0036, 0.036, 0.36, 3.6]}}, "fermi_level_below_the_valence_band_top_eV": {"300 K": [-0.14, -0.08, -0.01, 0.06], "600 K": [-0.36, -0.24, -0.12, 0.01], "900 K": [-0.6, -0.42, -0.24, -0.06]}, "conductivity_mass_in_electron_masses": {"300 K": [3.4, 3.4, 3.5, 4.0], "600 K": [4.4, 4.4, 4.4, 4.6], "900 K": [5.3, 5.3, 5.3, 5.5]}, "seebeck_mass_in_electron_masses": {"300 K": [5.3, 5.4, 5.7, 7.6], "600 K": [7.3, 7.3, 7.4, 7.6], "900 K": [6.9, 6.9, 6.9, 6.8]}, "highest_power_factor_over_relaxation_time_1e10_W_per_m_K2_s": {"300 K": 21, "600 K": 40, "900 K": 44}, "doping_at_that_power_factor_per_cm3": {"300 K": 1e+21, "600 K": 1e+21, "900 K": 1e+21}, "seebeck_coefficient_at_that_power_factor_microvolt_per_K": {"300 K": 173, "600 K": 254, "900 K": 291}, "gap_of_these_bands_eV": 5.08}, "ground_state": {"method": "r²SCAN", "program": "dft", "energy_above_hull_meV_per_atom": 55, "magnetic_order": "none"}, "notes_on_the_results": {"notes": ["The bands are r²SCAN's, corrected by a fit to HSE06's own levels at 48 k-points. Near the edges the fit misses a point that is left out of it by about 4 meV, on average.", "The bands have a gap of 5.08 eV, against a gap of 3.79 eV in r²SCAN with spin–orbit coupling.", "Within 0.3 eV of their top, the valence bands have maxima at a point near k = (0, 0, 0.62) (2 valleys, in one spin–orbit branch), at a point near k = (0, 0, 0.59) (2 valleys, in one spin–orbit branch, 0.02 eV lower), at Γ (one valley, 0.06 eV lower), at the zone-boundary point k = (0, 0, 1.5) (one valley, in one spin–orbit branch, 0.12 eV lower) and further off at other points. Here k is in the reciprocal axes of the conventional cell. Valleys with a barrier of under 15 meV between them count as one. Where the coupling parts the spins, a valley that is named for a point may lie beside it.", "The highest power factor is sought among the dopings of 10¹⁷ to 10²¹ per cm³ that give the coefficient the carriers' own sign, and leave the Fermi level within 0.5 eV of the gap. At 300, 600 and 900 K it is still rising at one of those limits."]}, "run_times": {"this_property": ["r²SCAN+SOC single point with band energies, 5 runs (10 atoms, 98 k-points): from 4 s (bands at 10 k-points) to 21 s (bands at 111 k-points) on 16 vCPUs, summing to 73 s.", "Gaussian-process model of a hybrid's correction to the bands, 3 runs: 2 s each on 4 vCPUs (AMD EPYC), summing to 6 s.", "HSE06+SOC single point with band energies, 2 runs (10 atoms, 50 k-points, light settings): 46 s (bands at 17 k-points) and 49 s (bands at 21 k-points) on 16 vCPUs (AMD EPYC).", "BoltzTraP2, band interpolation and Boltzmann transport (10 atoms, 22 bands, 300 irreducible k-points): 9 s on 4 vCPUs (AMD EPYC).", "BoltzTraP2, band interpolation and search for valleys (10 atoms, 22 bands, 300 irreducible k-points): 3 s on 4 vCPUs (AMD EPYC).", "Together these used 46 vCPU-minutes."]}}